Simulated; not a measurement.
{"formula": "Sc3In3TiSe8", "space_group": "R-3m", "property": "plasma frequency and Fermi velocity", "method": {"name": "r²SCAN+rVV10", "program": "The DFT code and BoltzTraP2 26.3.1", "known_error": "In our tests on 28 metals, its plasma frequencies missed the measured ones by 13% in the median and were mostly too high, most of all in the magnets Fe and FeSn, at 1.7 and 2.6 times the measured."}, "notes": ["BoltzTraP2 interpolated the bands from 1144 irreducible k-points. The sums over the Fermi surface are at 300 K, without spin–orbit coupling. The plasma frequency is Drude's, unscreened. All electrons are taken to have one mean free path λ, which isn't calculated. Correlations that make electrons heavier are left out."], "caution": "Some of these results are doubtful; see the notes after them.", "structure": {"cell": {"a": 7.643, "c": 22.529}, "sites": [["Sc", "9d", 0.5, 0, 0.5], ["In", "9e", 0.5, 0, 0], ["Ti", "3b", 0, 0, 0.5], ["Se", "6c", 0, 0, 0.2346], ["Se", "18h", 0.1606, 0.8394, 0.567]], "relaxed_in": "r²SCAN+rVV10", "starting_structure": "a calculated one from the Alexandria database"}, "values": {"plasma_frequency_eV": 0.89, "rms_fermi_velocity_1e5_m_per_s": 2.73, "resistivity_times_mean_free_path_1e-16_ohm_m2": 202, "lowest_plasma_frequency_eV": 0.83, "highest_plasma_frequency_eV": 1.01, "resistivity_times_mean_free_path_along_best_axis_1e-16_ohm_m2": 194, "resistivity_times_mean_free_path_along_worst_axis_1e-16_ohm_m2": 207}, "ground_state": {"method": "r²SCAN+rVV10", "program": "dft", "energy_above_hull_meV_per_atom": 50, "magnetic_order": "none"}, "notes_on_the_results": {"notes": ["The plasma frequency is 0.83 eV in the ab plane and 1.01 along c, with a root mean square of 0.89. On their own k-mesh, these sums have 0.10 states per eV and atom at the Fermi level.", "The resistivity times λ is 207 × 10⁻¹⁶ Ω m² in the ab plane and 194 along c, with a harmonic mean of 202.", "In this method it has few carriers, whose number rests on a slight overlap of the bands, so these figures are only rough.", "The remaining notes are on the crystal's structure and ground state.", "The ground state's bands, in r²SCAN+rVV10, touch or overlap only slightly, and that functional can close a real gap."]}, "run_times": {"this_property": ["r²SCAN+rVV10 single point with band energies, 9 runs (15 atoms, 5×5×5 k-mesh): from 10 s (bands at 28 k-points) to 90 s (bands at 1,144 k-points) on 16 vCPUs (AMD EPYC), summing to 5.8 min.", "BoltzTraP2, band interpolation and Boltzmann transport, 5 runs (15 atoms, 4 bands): from 3 s (28 irreducible k-points) to 8 s (1,144 irreducible k-points) on 4 vCPUs, summing to 21 s.", "Together these used 94 vCPU-minutes."]}}